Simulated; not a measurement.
{"series": "Ions by the loss of SiMe3 from M(SiMe3)(OMe)3, in the gas", "what_changes": "the central atom, M", "about": "These values are gathered from the members' own records, and the series may have further members that aren't given here. A pair of members is compared in the methods that have both. The methods disagree on it if two put it in opposite orders, each by more than any stated margin, and it's otherwise too close to tell if one is within that margin. Signs are counted likewise. A percentage is null where the mean size is within the margin. Agreement between methods doesn't show that they're right.", "quantities": [{"quantity": "the threshold at 0 K of dissociative attachment, with the electron on what is lost, in eV", "methods_and_checks": ["A threshold is the least energy that an electron has to bring for the parts at rest, with no barrier or resonance calculated, and a negative one means that the step gives out energy. Single points in PySCF, in a triple-zeta basis with diffuse functions (quadruple zeta for CCSD(T)), on ωB97X-D3(BJ) structures, with a shared spin–orbit shift and, unless the value is vertical, zero-point energy. A member may never have been made. Each ion has the lowest form that any start reached. Other isomers weren't searched for, and may lie lower. Thresholds of attachment aren't checked against measurements."], "members": [{"member": "e⁻ + Ti(SiMe3)(OMe)3 → Ti(OMe)3 + SiMe3⁻", "ωB97M-V": 1.06, "PBE0-D3(BJ)": 1.23, "r²SCAN-D4": 1.32, "B2GP-PLYP-D3(BJ)": 1.4}, {"member": "e⁻ + Zr(SiMe3)(OMe)3 → Zr(OMe)3 + SiMe3⁻", "ωB97M-V": 1.65, "PBE0-D3(BJ)": 1.74, "r²SCAN-D4": 1.63, "B2GP-PLYP-D3(BJ)": 1.83}, {"member": "e⁻ + Hf(SiMe3)(OMe)3 → Hf(OMe)3 + SiMe3⁻", "ωB97M-V": 1.96, "PBE0-D3(BJ)": 2.0, "r²SCAN-D4": 1.89, "B2GP-PLYP-D3(BJ)": 2.1}], "agreement": {"margin": 0.05, "all methods": {"on_each_member's_sign": {"agree": 3, "disagree": 0}, "on_each_pair's_order": {"agree": 3, "disagree": 0}}, "PBE0-D3(BJ) against ωB97M-V": {"on_each_member's_sign": {"agree": 3, "disagree": 0}, "on_each_pair's_order": {"agree": 3, "disagree": 0}, "mean_difference": 0.1, "mean_absolute_difference_as_percent_of_the_mean_size": 6.4, "mean_absolute_difference_in_changes_between_members_as_percent_of_their_mean_size": 14.4}, "r²SCAN-D4 against ωB97M-V": {"on_each_member's_sign": {"agree": 3, "disagree": 0}, "on_each_pair's_order": {"agree": 3, "disagree": 0}, "mean_difference": 0.0567, "mean_absolute_difference_as_percent_of_the_mean_size": 7.5, "mean_absolute_difference_in_changes_between_members_as_percent_of_their_mean_size": 36.7}, "B2GP-PLYP-D3(BJ) against ωB97M-V": {"on_each_member's_sign": {"agree": 3, "disagree": 0}, "on_each_pair's_order": {"agree": 3, "disagree": 0}, "mean_difference": 0.22, "mean_absolute_difference_as_percent_of_the_mean_size": 14.1, "mean_absolute_difference_in_changes_between_members_as_percent_of_their_mean_size": 22.2}}}, {"quantity": "the threshold at 0 K of dissociative ionisation, in eV", "methods_and_checks": ["A threshold is the least energy that an electron has to bring for the parts at rest, with no barrier or resonance calculated, and a negative one means that the step gives out energy. Single points in PySCF, in a triple-zeta basis with diffuse functions (quadruple zeta for CCSD(T)), on ωB97X-D3(BJ) structures, with a shared spin–orbit shift and, unless the value is vertical, zero-point energy. A member may never have been made. Each ion has the lowest form that any start reached. Other isomers weren't searched for, and may lie lower. The check that follows covers only the members that are marked as within it. On 16 measured thresholds of dissociative ionisation (of halomethanes, three hydrides and three carbonyls), ωB97M-V is off by a mean of 0.25 eV (2.1%), which passes the limit of 3% that was set beforehand, as do its trends."], "members": [{"member": "e⁻ + Ti(SiMe3)(OMe)3 → Ti(OMe)3⁺ + SiMe3 + 2 e⁻", "ωB97M-V": 8.75, "PBE0-D3(BJ)": 8.58, "r²SCAN-D4": 8.41, "B2GP-PLYP-D3(BJ)": 8.6}, {"member": "e⁻ + Zr(SiMe3)(OMe)3 → Zr(OMe)3⁺ + SiMe3 + 2 e⁻", "ωB97M-V": 8.45, "PBE0-D3(BJ)": 8.33, "r²SCAN-D4": 8.18, "B2GP-PLYP-D3(BJ)": 8.42}, {"member": "e⁻ + Hf(SiMe3)(OMe)3 → Hf(OMe)3⁺ + SiMe3 + 2 e⁻", "ωB97M-V": 8.81, "PBE0-D3(BJ)": 8.69, "r²SCAN-D4": 8.57, "B2GP-PLYP-D3(BJ)": 8.77}], "agreement": {"margin": 0.05, "all methods": {"on_each_member's_sign": {"agree": 3, "disagree": 0}, "on_each_pair's_order": {"agree": 3, "disagree": 0}}, "PBE0-D3(BJ) against ωB97M-V": {"on_each_member's_sign": {"agree": 3, "disagree": 0}, "on_each_pair's_order": {"agree": 3, "disagree": 0}, "mean_difference": -0.137, "mean_absolute_difference_as_percent_of_the_mean_size": 1.6, "mean_absolute_difference_in_changes_between_members_as_percent_of_their_mean_size": 13.9}, "r²SCAN-D4 against ωB97M-V": {"on_each_member's_sign": {"agree": 3, "disagree": 0}, "on_each_pair's_order": {"agree": 3, "disagree": 0}, "mean_difference": -0.283, "mean_absolute_difference_as_percent_of_the_mean_size": 3.3, "mean_absolute_difference_in_changes_between_members_as_percent_of_their_mean_size": 27.8}, "B2GP-PLYP-D3(BJ) against ωB97M-V": {"on_each_member's_sign": {"agree": 3, "disagree": 0}, "on_each_pair's_order": {"agree": 3, "disagree": 0}, "mean_difference": -0.0733, "mean_absolute_difference_as_percent_of_the_mean_size": 0.8, "mean_absolute_difference_in_changes_between_members_as_percent_of_their_mean_size": 33.3}}}, {"quantity": "the threshold at 0 K of dissociative attachment, with the electron on what remains, in eV", "methods_and_checks": ["A threshold is the least energy that an electron has to bring for the parts at rest, with no barrier or resonance calculated, and a negative one means that the step gives out energy. Single points in PySCF, in a triple-zeta basis with diffuse functions (quadruple zeta for CCSD(T)), on ωB97X-D3(BJ) structures, with a shared spin–orbit shift and, unless the value is vertical, zero-point energy. A member may never have been made. Each ion has the lowest form that any start reached. Other isomers weren't searched for, and may lie lower. Thresholds of attachment aren't checked against measurements."], "members": [{"member": "e⁻ + Ti(SiMe3)(OMe)3 → Ti(OMe)3⁻ + SiMe3", "ωB97M-V": 1.93, "PBE0-D3(BJ)": 2.04, "r²SCAN-D4": 2.05, "B2GP-PLYP-D3(BJ)": 2.21}, {"member": "e⁻ + Zr(SiMe3)(OMe)3 → Zr(OMe)3⁻ + SiMe3", "ωB97M-V": 2.32, "PBE0-D3(BJ)": 2.25, "r²SCAN-D4": 2.15, "B2GP-PLYP-D3(BJ)": 2.31}, {"member": "e⁻ + Hf(SiMe3)(OMe)3 → Hf(OMe)3⁻ + SiMe3", "ωB97M-V": 2.54, "PBE0-D3(BJ)": 2.43, "r²SCAN-D4": 2.36, "B2GP-PLYP-D3(BJ)": 2.5}], "agreement": {"margin": 0.05, "all methods": {"on_each_member's_sign": {"agree": 3, "disagree": 0}, "on_each_pair's_order": {"agree": 3, "disagree": 0}}, "PBE0-D3(BJ) against ωB97M-V": {"on_each_member's_sign": {"agree": 3, "disagree": 0}, "on_each_pair's_order": {"agree": 3, "disagree": 0}, "mean_difference": -0.0233, "mean_absolute_difference_as_percent_of_the_mean_size": 4.3, "mean_absolute_difference_in_changes_between_members_as_percent_of_their_mean_size": 36.1}, "r²SCAN-D4 against ωB97M-V": {"on_each_member's_sign": {"agree": 3, "disagree": 0}, "on_each_pair's_order": {"agree": 3, "disagree": 0}, "mean_difference": -0.0767, "mean_absolute_difference_as_percent_of_the_mean_size": 6.9, "mean_absolute_difference_in_changes_between_members_as_percent_of_their_mean_size": 49.2}, "B2GP-PLYP-D3(BJ) against ωB97M-V": {"on_each_member's_sign": {"agree": 3, "disagree": 0}, "on_each_pair's_order": {"agree": 3, "disagree": 0}, "mean_difference": 0.0767, "mean_absolute_difference_as_percent_of_the_mean_size": 4.9, "mean_absolute_difference_in_changes_between_members_as_percent_of_their_mean_size": 52.5}}}]}